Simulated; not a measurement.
{"formula": "Y3CoIn3Ge2", "space_group": "P-62m", "property": "electric field gradients and quadrupole couplings", "method": {"name": "r²SCAN", "program": "dft", "known_error": "In our tests on 74 crystals, none a known magnet or with a U, 83 quadrupole couplings lay typically 10% from the measured ones, but small ones can be far off, and in four salts with nearly degenerate d orbitals Fe's Mössbauer splittings were mostly 1.6 to 3 times too large."}, "notes": ["The gradients are for atoms at rest. Vzz is the tensor's principal value of largest size. A coupling is the size of eQVzz/h, for the isotope's tabulated quadrupole moment Q (Stone, IAEA, INDC(NDS)-0833, 2021).", "Spin–orbit coupling is left out, which can move the gradients at and beside In. In our tests it moved some heavy elements' by next to nothing, and Bi's in Bi₂Se₃ by over half.", "The gradients are those of the magnetic state, whose order, uneven filling of the orbitals or slight distortion can give a site a gradient or an asymmetry that the structure's symmetry forbids. Where it makes a site's atoms differ, the largest is given. An NQR line leaves out the hyperfine field of that order, which would split it.", "The remaining notes are on the crystal's structure and ground state.", "r²SCAN puts the magnetic metals Cr, Fe and Co too low in energy beside many of their compounds, so one that has been made can seem unstable, most of all where that element is among its competing phases.", "r²SCAN can give a metal moments that are too large, or that the real one lacks, and can choose the wrong order."], "caution": "Some of these results are doubtful; see the notes after them.", "values": {"sites": {"Y": {"Vzz_1e21_V_per_m2": 1.29, "asymmetry": 0.46}, "Co": {"Vzz_1e21_V_per_m2": 5.42, "asymmetry": 0.0, "isotope": "59Co", "quadrupole_coupling_size_MHz": 55.0, "highest_NQR_line_MHz": 11.8}, "In": {"Vzz_1e21_V_per_m2": -13.6, "asymmetry": 0.1, "Vzz_axis": "along c", "isotope": "115In", "quadrupole_coupling_size_MHz": 254, "highest_NQR_line_MHz": 42.3}, "Ge": {"Vzz_1e21_V_per_m2": -9.58, "asymmetry": 0.0, "isotope": "73Ge", "quadrupole_coupling_size_MHz": 45.4, "highest_NQR_line_MHz": 7.56}}}, "structure": {"cell": {"a": 7.269, "c": 4.234}, "sites": [["Y", "3f", 0.4002, 0, 0], ["Co", "1a", 0, 0, 0], ["In", "3g", 0.7602, 0, 0.5], ["Ge", "2d", "1/3", "2/3", 0.5]], "relaxed_in": "r²SCAN", "starting_structure": "a calculated one from the Alexandria database"}, "ground_state": {"method": "r²SCAN", "program": "dft", "energy_above_hull_meV_per_atom": 28, "magnetic_order": "antiferromagnetic"}, "notes_on_the_results": {"notes": ["By Löwdin's projections, In's p orbital along the axis of Vzz holds 0.94 electrons, and the two across it 0.68 each on average. These counts move charge from anions to cations, so they compare only between sites with like neighbours, and to about 0.03 electron. In our tests such counts followed large changes of a gradient, but not always those of about 10%.", "At Y, Co and Ge, a coarser mesh of k-points may change the gradient by up to a quarter, or by 0.04 × 10²¹ V/m² where it is small."]}, "run_times": {"this_property": ["r²SCAN single point with electric field gradients, 2 runs (18 atoms, spin-polarised): 46 s (294 k-points) and 74 s (648 k-points) on 16 vCPUs (AMD EPYC).", "r²SCAN single point (18 atoms, 294 k-points, spin-polarised): 52 s on 16 vCPUs (AMD EPYC).", "Together these used 46 vCPU-minutes."]}}